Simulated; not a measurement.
{"formula": "AgTaO3", "space_group": "R-3c", "property": "point defect", "of": {"defect": "interstitial H"}, "method": {"name": "HSE06 supercell at one k-point, with the atoms held where r²SCAN left them after a search in PBEsol, and corrected for its size", "program": "VASP 6.6.1, with our DFT code for the band gap and the permittivities, and pydefect 0.10.1 for the correction", "known_error": "Hydrogen's levels were 0.09 eV from measured ones on average in eight semiconductors, though in wide gaps it came out deep where a shallow state is also seen."}, "notes": ["Only its likeliest places were calculated, so a lower one may have been missed. Only the nearest neighbours are listed, so longer bonds may be left out.", "A shallow level's depth isn't the hybrid's own, since the model takes its mass and permittivity from the study in r²SCAN. In such a compound of Ta, HSE06's gap may be too wide as well as too narrow, and the levels' depths err with it.", "The remaining notes are on the crystal's structure and ground state.", "r²SCAN puts Cu's and Ag's filled d levels too high, so such a compound's gap is typically 0.8 to 1.5 eV too narrow, and can close."], "values": {"host_band_gap_eV": 3.37, "stable_charges": [1, 0], "transition_levels": [{"charges": "+1/0", "above_valence_band_eV": 3.37, "below_conduction_band_eV": 0.0, "kind": "shallow donor"}]}, "structure": {"cell": {"a": 5.522, "c": 13.763}, "sites": [["Ag", "6a", 0, 0, 0.25], ["Ta", "6b", 0, 0, 0], ["O", "18e", 0.442, 0, 0.25]], "relaxed_in": "r²SCAN", "starting_structure": "a calculated one from the Materials Project"}, "ground_state": {"method": "r²SCAN", "program": "our DFT code", "energy_above_hull_meV_per_atom": 0, "magnetic_order": "none"}, "notes_on_the_results": {"notes": ["Charges from +1 to −1 were calculated, in a supercell of 60 atoms whose images lie 9.6 Å apart. There, at one mean-value k-point, away from Γ, VASP relaxed eleven defect structures with PBEsol, and then, with r²SCAN, the best at each charge that the defect held. A relaxation stops, often at its first step in the second functional, once it is predicted to gain under 4 meV more in the first or 8 meV in the second, and that gain is counted. One that runs out of steps may have up to 50 meV left. The size correction (after Kumagai and Oba) uses a static permittivity taken as over 200. In our DFT code's perturbation theory with r²SCAN a polar vibration is too near zero in frequency to fix the permittivity, and that vibration is taken as real and very soft.", "VASP then ran HSE06 on three of the defect's structures and on the perfect cell, with the atoms held. Those are the states that were stable in r²SCAN or might become so, and the hybrid hasn't tested any other charge. The valence-band top is the perfect cell's highest level, moved by r²SCAN's step from its k-point to the true top, and the gap of 3.4 eV is HSE06's by our DFT code. These values leave out spin–orbit coupling, which narrows the ground state's gap by 0.06 eV.", "As the Fermi level rises through the gap, the defect's charge goes from +1 to 0. (+1/0) is shallow: no deeper state of its electron was found, and a hydrogen-like model with a calculated band mass of 0.48 free-electron masses binds it by under 0.01 eV. No negative state was found to be stable in the gap (though the crossing (+1/−1) lies only 0.05 eV inside the conduction band).", "Counting from the valence-band top, the study from r²SCAN's energies, in the same gap, has (+1/−1) at 3.31 eV.", "At a charge of +1, it has 1 O at 0.99 Å."]}, "run_times": {"this_property": ["Our DFT code, HSE06 single point with band energies (10 atoms, 4×4×4 k-mesh, bands at 2 k-points): 22 s on 16 vCPUs (AMD EPYC).", "Our DFT code, r²SCAN single point with band energies (10 atoms, 196 k-points, bands at 4 k-points): 9 s on 4 vCPUs (AMD EPYC).", "Our DFT code, r²SCAN DFPT Γ-point phonons, permittivity and Born charges with their ground state (10 atoms, 5×5×5 k-mesh, further k-points of its own for the field's response): 20 s on 16 vCPUs (AMD EPYC).", "Our DFT code, r²SCAN DFPT Γ-point phonons with their ground state (10 atoms, 8×8×8 k-mesh): 35 s on 16 vCPUs (AMD EPYC).", "pydefect, finite-size charge corrections, 15 runs: 2 to 3 s each on 4 vCPUs, summing to 33 s.", "Its runs, timed or not, include those on the perfect crystal, and the semilocal search for the defect's structures."]}}